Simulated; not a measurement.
{"formula": "Sn2OF5", "space_group": "C2/m", "property": "lattice thermal conductivity", "of": {"temperature_K": 300}, "method": {"name": "the phonons' Boltzmann equation with three-phonon, four-phonon and isotope scattering, and wave-like tunnelling between branches, on forces from r²SCAN", "program": "The DFT code, phono3py 4.13 and FourPhonon 1.3, with our own scripts for the force constants", "known_error": "In our test of r²SCAN near 300 K on 7 crystals with such strongly damped phonons, it was typically a factor of 1.4 from the measured value, and mostly too low."}, "notes": ["The conductivity is a mean over directions, for the perfect lattice as it is at 0 K, whether or not that survives to this temperature.", "The force constants were fitted to the forces in 86 randomly displaced supercells, with Born charges found by perturbation theory with r²SCAN.", "The strongest bonds set the cubic forces' share, which says little of a loosely held atom.", "The carriers' medians are weighted by the heat that each mode carries, and that of the free path needn't be the product of the other two. These medians follow whichever modes still carry the heat, so more scattering can raise them.", "Branches are counted from the lowest at each wavevector.", "The phonons' mesh has 490 wavevectors, and a listed mode's share of the heat is that of all its equivalent wavevectors together. The modes nearest Γ also stand for the longer waves that the mesh misses, so their shares, and those of the lowest frequencies, depend on the mesh. The four-phonon rates are sampled at random, so the lifetime and share of a mode that is scattered mostly that way can be far off.", "Tunnelling between branches is in the conductivity, and is left out of the shares of the heat and of the medians.", "The grains' walls are taken to scatter every phonon. The values by axis within one grain have the bulk crystal's tunnelling.", "An element's sites are numbered in the order in which the structure lists them.", "Wavevectors q are in the reciprocal axes of the conventional cell.", "The values leave out spin–orbit coupling.", "The remaining notes are on the crystal's structure and ground state.", "The gap of a halide in r²SCAN is typically 25 to 35% too narrow, by our tests."], "caution": "Some of these results are doubtful; see the notes after them.", "structure": {"cell": {"a": 9.185, "b": 6.685, "c": 8.33, "beta": 116.46}, "sites": [["Sn", "2a", 0, 0, 0], ["Sn", "2c", 0, 0, 0.5], ["Sn", "4i", 0.4718, 0, 0.1759], ["O", "4g", 0, 0.3053, 0], ["F", "4i", 0.1038, 0, 0.2609], ["F", "4i", 0.2225, 0, -0.0014], ["F", "4i", 0.2995, 0, 0.6473], ["F", "8j", 0.087, 0.2908, 0.7001]], "relaxed_in": "r²SCAN", "starting_structure": "a measured one from the Crystallography Open Database"}, "values": {"conductivity_W_per_m_K": 1.3, "conductivity_by_axis_W_per_m_K": {"a": 1.4, "b": 1.5, "c": 1.1}, "principal_conductivities_W_per_m_K": [1.0, 1.4, 1.5], "isotopically_pure_conductivity_W_per_m_K": 1.3, "conductivity_in_100_nm_grains_W_per_m_K": 1.2, "conductivity_by_axis_within_one_100_nm_grain_W_per_m_K": {"a": 1.3, "b": 1.4, "c": 1.0}, "frequency_below_which_heat_is_carried_in_100_nm_grains_cm-1": {"50%": 55, "90%": 284}, "percent_of_heat_by_the_lowest_three_branches_in_100_nm_grains": 56, "lattice_thermal_diffusivity_mm2_per_s": 0.55, "isochoric_heat_capacity_MJ_per_m3_K": 2.41, "heat_carriers": {"median_free_path_nm": 4.3, "median_speed_km_per_s": 1.9, "median_lifetime_ps": 2.4, "percent_of_heat_capacity_that_carries_half_the_heat": 1.9}, "frequency_below_which_heat_is_carried_cm-1": {"50%": 50, "90%": 257}, "percent_of_heat_by_frequency_cm-1": {"0 to 100": 72, "100 to 200": 12, "200 to 300": 8, "300 to 400": 1, "400 to 500": 2, "500 to 600": 3, "over 600": 3}, "percent_of_heat_by_branch": {"1": 19, "2": 24, "3": 17, "4": 5, "5": 3, "6": 2, "7 to 48": 31}, "modes_that_carry_the_most_heat": [{"branch": 3, "at": "q = (1/5, 0, −1/7)", "equivalent_wavevectors": 2, "frequency_cm-1": 32, "speed_km_per_s": 4.3, "lifetime_ps": 9.7, "percent_of_heat": 2.8}, {"branch": 3, "at": "q = (0, 1/7, 0)", "equivalent_wavevectors": 2, "frequency_cm-1": 40, "speed_km_per_s": 5.2, "lifetime_ps": 6.3, "percent_of_heat": 2.6}, {"branch": 3, "at": "q = (0, 0, 1/7)", "equivalent_wavevectors": 2, "frequency_cm-1": 25, "speed_km_per_s": 3.7, "lifetime_ps": 13, "percent_of_heat": 2.2}, {"branch": 2, "at": "q = (1/5, 1/7, −1/7)", "equivalent_wavevectors": 4, "frequency_cm-1": 32, "speed_km_per_s": 3.5, "lifetime_ps": 6.8, "percent_of_heat": 2.1}, {"branch": 2, "at": "q = (1/5, 0, 0)", "equivalent_wavevectors": 2, "frequency_cm-1": 15, "speed_km_per_s": 2.0, "lifetime_ps": 31, "percent_of_heat": 1.9}, {"branch": 2, "at": "q = (0, 1/7, 1/7)", "equivalent_wavevectors": 4, "frequency_cm-1": 25, "speed_km_per_s": 2.6, "lifetime_ps": 10, "percent_of_heat": 1.7}, {"branch": 3, "at": "q = (0, 1/7, 1/7)", "equivalent_wavevectors": 4, "frequency_cm-1": 42, "speed_km_per_s": 4.3, "lifetime_ps": 3.0, "percent_of_heat": 1.3}, {"branch": 1, "at": "q = (1/5, 1/7, −2/7)", "equivalent_wavevectors": 4, "frequency_cm-1": 29, "speed_km_per_s": 2.8, "lifetime_ps": 8.1, "percent_of_heat": 1.3}], "heat_capacity_weighted_anharmonic_linewidth_percent_of_frequency": 4.1, "cubic_forces_at_classical_thermal_displacements_percent_of_harmonic": 18, "four_phonon_percent_of_heat_carrying_phonons_scattering": 25, "tunnelling_percent_of_conductivity": 30}, "ground_state": {"method": "r²SCAN", "program": "dft", "energy_above_hull_meV_per_atom": 0, "magnetic_order": "none"}, "notes_on_the_results": {"notes": ["The direction of the lowest principal value lies along the normal to a and b.", "The conductivity would be 27% higher without four-phonon scattering, and unchanged in the relaxation-time approximation.", "Our own correction for the longest sound waves, which phono3py's mesh samples poorly, gives 8% of the conductivity.", "Tunnelling isn't calculated again for the mean values without four-phonon scattering, with one isotope of each element and in grains, but is held at 0.39 W/(m K).", "By the fitted force constants, the lowest optical mode at Γ is 46 cm⁻¹, with 85% of its kinetic energy on F (37% on F4 and 31% on F3); and the lowest mode of the waves that double the cell, at q = (0, 0, 1/2), is 36 cm⁻¹, with 87% of its kinetic energy on F (34% on F3 and 32% on F4). Under 40 cm⁻¹ the fit can be off by tens of cm⁻¹, and can hide a weak instability.", "At 300 K its phonons are strongly damped. Heat then also shifts their frequencies, which is left out, and can change the value by a third or more.", "A separate calculation of its harmonic spectrum, by frozen waves, found no imaginary mode at its own wavevectors."]}, "run_times": {"this_property": ["Drawing of randomly displaced supercells: 2 s on 4 vCPUs (AMD EPYC).", "r²SCAN single point, 76 runs: from 6 s (48 atoms, 9 k-points) to 24 s (80 atoms, 6 k-points) on 16 vCPUs, summing to 17 min.", "r²SCAN single point, 14 runs: from 19 s (48 atoms, 4 k-points) to 32 s (48 atoms, 2×2×2 k-mesh) on 4 vCPUs (AMD EPYC), summing to 6.2 min.", "r²SCAN DFPT permittivity and Born charges with their ground state (16 atoms, 48 k-points, further k-points of its own for the field's response): 21 s on 16 vCPUs (AMD EPYC).", "phono3py and FourPhonon, phonon Boltzmann transport with three-phonon scattering and randomly sampled four-phonon processes, after a fit of force constants to given forces (16 atoms, 490 three-phonon q-points): 8.2 min on 16 vCPUs (AMD EPYC).", "Together these used 7.2 vCPU-hours."]}}